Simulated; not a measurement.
{"series": "A free film of wurtzite (P6₃mc) GaN with (0001) faces, 7 layers of cations thick, in a 2×2 cell, at its crystal's own lattice, with 3 × (OH⁻ added on the polarisation's positive face and H⁺ added on its negative one) in the cell, doped with 1 × (a dopant's neutral group) in the cell", "what_changes": "the dopant", "about": "These values are gathered from the members' own records, and the series may have further members that aren't given here. A pair of members is compared in the methods that have both. The methods disagree on it if two put it in opposite orders, each by more than any stated margin, and it's otherwise too close to tell if one is within that margin. Signs are counted likewise. A percentage is null where the mean size is within the margin. Agreement between methods doesn't show that they're right.", "quantities": [{"quantity": "the segregation energy from the middle to the top layer, in eV for each atom of the first-named dopant", "methods_and_checks": ["Single points, in VASP unless another code is named, on r²SCAN+rVV10 structures that the learned potential PET-MAD searched, at 0 K with static nuclei. One-shot HSE06 is HSE06's energy and levels on r²SCAN+rVV10's orbitals, without self-consistency. Each member is in the lowest form that was found to keep its phase and its dopants' depth, and their sites in those needn't be alike. r²SCAN+rVV10's segregation energies, against 4 estimated from annealed surfaces (Y in ZrO2 and Al2O3, Ca in MgO and Mg in Al2O3): 143% off on average (our mark is 50%), and 3 are too large in size; 4 of 4 have the right sign. This missed our marks. Their trends across dopants, and the solution energies, are unchecked. A search with twice the effort, from another seed, found a lower form, by over 0.05 eV a cell, in 3 of 35 of the dopants' depths that keep their phase. The largest gain was 1.05 eV a cell, or 70% of their mean solution energy."], "members": [{"member": "1 Al for Ga", "note": "Its top is the polarisation's positive face.", "r²SCAN+rVV10": -0.512, "r²SCAN": -0.504, "PBEsol": -0.542, "LDA": -0.573, "one-shot HSE06": -0.516}, {"member": "1 In for Ga", "note": "Its top is the polarisation's positive face.", "r²SCAN+rVV10": -1.356, "r²SCAN": -1.355, "PBEsol": -1.225, "LDA": -1.25, "one-shot HSE06": -1.329}, {"member": "1 Sc for Ga", "note": "Its top is the polarisation's positive face.", "r²SCAN+rVV10": -2.022, "r²SCAN": -2.001, "PBEsol": -1.859, "LDA": -1.884, "one-shot HSE06": -2.082}, {"member": "1 Y for Ga", "note": "Its top is the polarisation's positive face.", "r²SCAN+rVV10": -3.623, "r²SCAN": -3.609, "PBEsol": -3.336, "LDA": -3.353, "one-shot HSE06": -3.664}], "agreement": {"margin": 0.03, "all methods": {"on_each_member's_sign": {"agree": 4, "disagree": 0}, "on_each_pair's_order": {"agree": 6, "disagree": 0}}, "r²SCAN against r²SCAN+rVV10": {"on_each_member's_sign": {"agree": 4, "disagree": 0}, "on_each_pair's_order": {"agree": 6, "disagree": 0}, "mean_difference": 0.011, "mean_absolute_difference_as_percent_of_the_mean_size": 0.6, "mean_absolute_difference_in_changes_between_members_as_percent_of_their_mean_size": 0.7}, "PBEsol against r²SCAN+rVV10": {"on_each_member's_sign": {"agree": 4, "disagree": 0}, "on_each_pair's_order": {"agree": 6, "disagree": 0}, "mean_difference": 0.138, "mean_absolute_difference_as_percent_of_the_mean_size": 8.1, "mean_absolute_difference_in_changes_between_members_as_percent_of_their_mean_size": 9.8}, "LDA against r²SCAN+rVV10": {"on_each_member's_sign": {"agree": 4, "disagree": 0}, "on_each_pair's_order": {"agree": 6, "disagree": 0}, "mean_difference": 0.113, "mean_absolute_difference_as_percent_of_the_mean_size": 7.7, "mean_absolute_difference_in_changes_between_members_as_percent_of_their_mean_size": 10.3}, "one-shot HSE06 against r²SCAN+rVV10": {"on_each_member's_sign": {"agree": 4, "disagree": 0}, "on_each_pair's_order": {"agree": 6, "disagree": 0}, "mean_difference": -0.0195, "mean_absolute_difference_as_percent_of_the_mean_size": 1.8, "mean_absolute_difference_in_changes_between_members_as_percent_of_their_mean_size": 3.0}}}, {"quantity": "the segregation energy from the middle to the bottom layer, in eV for each atom of the first-named dopant", "methods_and_checks": ["Single points, in VASP unless another code is named, on r²SCAN+rVV10 structures that the learned potential PET-MAD searched, at 0 K with static nuclei. One-shot HSE06 is HSE06's energy and levels on r²SCAN+rVV10's orbitals, without self-consistency. Each member is in the lowest form that was found to keep its phase and its dopants' depth, and their sites in those needn't be alike. r²SCAN+rVV10's segregation energies, against 4 estimated from annealed surfaces (Y in ZrO2 and Al2O3, Ca in MgO and Mg in Al2O3): 143% off on average (our mark is 50%), and 3 are too large in size; 4 of 4 have the right sign. This missed our marks. Their trends across dopants, and the solution energies, are unchecked. A search with twice the effort, from another seed, found a lower form, by over 0.05 eV a cell, in 3 of 35 of the dopants' depths that keep their phase. The largest gain was 1.05 eV a cell, or 70% of their mean solution energy."], "members": [{"member": "1 Al for Ga", "note": "Its top is the polarisation's positive face.", "r²SCAN+rVV10": -0.023, "r²SCAN": -0.009, "PBEsol": 0.011, "LDA": -0.001, "one-shot HSE06": 0.002}, {"member": "1 In for Ga", "note": "Its top is the polarisation's positive face.", "r²SCAN+rVV10": 0.019, "r²SCAN": 0.018, "PBEsol": 0.012, "LDA": -0.008, "one-shot HSE06": 0.007}, {"member": "1 Sc for Ga", "note": "Its top is the polarisation's positive face.", "r²SCAN+rVV10": 0.051, "r²SCAN": 0.062, "PBEsol": 0.062, "LDA": 0.062, "one-shot HSE06": 0.058}, {"member": "1 Y for Ga", "note": "Its top is the polarisation's positive face.", "r²SCAN+rVV10": -0.045, "r²SCAN": -0.036, "PBEsol": -0.037, "LDA": -0.046, "one-shot HSE06": -0.032}], "agreement": {"margin": 0.03, "all methods": {"on_each_member's_sign": {"agree": 2, "disagree": 0, "too_close_to_tell": 2}, "on_each_pair's_order": {"agree": 4, "disagree": 0, "too_close_to_tell": 2}}, "r²SCAN against r²SCAN+rVV10": {"on_each_member's_sign": {"agree": 2, "disagree": 0, "too_close_to_tell": 2}, "on_each_pair's_order": {"agree": 4, "disagree": 0, "too_close_to_tell": 2}, "mean_difference": 0.00825, "mean_absolute_difference_as_percent_of_the_mean_size": 25.4, "mean_absolute_difference_in_changes_between_members_as_percent_of_their_mean_size": 14.2}, "PBEsol against r²SCAN+rVV10": {"on_each_member's_sign": {"agree": 2, "disagree": 0, "too_close_to_tell": 2}, "on_each_pair's_order": {"agree": 4, "disagree": 0, "too_close_to_tell": 2}, "mean_difference": 0.0115, "mean_absolute_difference_as_percent_of_the_mean_size": 43.5, "mean_absolute_difference_in_changes_between_members_as_percent_of_their_mean_size": 38.2}, "LDA against r²SCAN+rVV10": {"on_each_member's_sign": {"agree": 2, "disagree": 0, "too_close_to_tell": 2}, "on_each_pair's_order": {"agree": 4, "disagree": 0, "too_close_to_tell": 2}, "mean_difference": 0.00125, "mean_absolute_difference_as_percent_of_the_mean_size": 44.2, "mean_absolute_difference_in_changes_between_members_as_percent_of_their_mean_size": 48.2}, "one-shot HSE06 against r²SCAN+rVV10": {"on_each_member's_sign": {"agree": 2, "disagree": 0, "too_close_to_tell": 2}, "on_each_pair's_order": {"agree": 4, "disagree": 0, "too_close_to_tell": 2}, "mean_difference": 0.00825, "mean_absolute_difference_as_percent_of_the_mean_size": 41.3, "mean_absolute_difference_in_changes_between_members_as_percent_of_their_mean_size": 35.5}}}, {"quantity": "the solution energy in the middle, against the dopants' and the host's own compounds, in eV for each atom of the first-named dopant", "methods_and_checks": ["Single points, in VASP unless another code is named, on r²SCAN+rVV10 structures that the learned potential PET-MAD searched, at 0 K with static nuclei. One-shot HSE06 is HSE06's energy and levels on r²SCAN+rVV10's orbitals, without self-consistency. Each member is in the lowest form that was found to keep its phase and its dopants' depth, and their sites in those needn't be alike. r²SCAN+rVV10's segregation energies, against 4 estimated from annealed surfaces (Y in ZrO2 and Al2O3, Ca in MgO and Mg in Al2O3): 143% off on average (our mark is 50%), and 3 are too large in size; 4 of 4 have the right sign. This missed our marks. Their trends across dopants, and the solution energies, are unchecked. A search with twice the effort, from another seed, found a lower form, by over 0.05 eV a cell, in 3 of 35 of the dopants' depths that keep their phase. The largest gain was 1.05 eV a cell, or 70% of their mean solution energy."], "members": [{"member": "1 Al for Ga", "note": "Its top is the polarisation's positive face.", "r²SCAN+rVV10": 0.039, "r²SCAN": 0.029, "PBEsol": 0.039, "LDA": 0.067, "one-shot HSE06": 0.038}, {"member": "1 In for Ga", "note": "Its top is the polarisation's positive face.", "r²SCAN+rVV10": 0.507, "r²SCAN": 0.542, "PBEsol": 0.474, "LDA": 0.375, "one-shot HSE06": 0.522}, {"member": "1 Sc for Ga", "note": "Its top is the polarisation's positive face.", "r²SCAN+rVV10": 1.225, "r²SCAN": 1.175, "PBEsol": 1.21, "LDA": 1.214, "one-shot HSE06": 1.16}, {"member": "1 Y for Ga", "note": "Its top is the polarisation's positive face.", "r²SCAN+rVV10": 2.07, "r²SCAN": 2.044, "PBEsol": 1.922, "LDA": 1.862, "one-shot HSE06": 2.006}], "agreement": {"margin": 0.03, "all methods": {"on_each_member's_sign": {"agree": 3, "disagree": 0, "too_close_to_tell": 1}, "on_each_pair's_order": {"agree": 6, "disagree": 0}}, "r²SCAN against r²SCAN+rVV10": {"on_each_member's_sign": {"agree": 3, "disagree": 0, "too_close_to_tell": 1}, "on_each_pair's_order": {"agree": 6, "disagree": 0}, "mean_difference": -0.0127, "mean_absolute_difference_as_percent_of_the_mean_size": 3.2, "mean_absolute_difference_in_changes_between_members_as_percent_of_their_mean_size": 4.0}, "PBEsol against r²SCAN+rVV10": {"on_each_member's_sign": {"agree": 4, "disagree": 0}, "on_each_pair's_order": {"agree": 6, "disagree": 0}, "mean_difference": -0.049, "mean_absolute_difference_as_percent_of_the_mean_size": 5.1, "mean_absolute_difference_in_changes_between_members_as_percent_of_their_mean_size": 6.8}, "LDA against r²SCAN+rVV10": {"on_each_member's_sign": {"agree": 4, "disagree": 0}, "on_each_pair's_order": {"agree": 6, "disagree": 0}, "mean_difference": -0.0807, "mean_absolute_difference_as_percent_of_the_mean_size": 9.9, "mean_absolute_difference_in_changes_between_members_as_percent_of_their_mean_size": 12.2}, "one-shot HSE06 against r²SCAN+rVV10": {"on_each_member's_sign": {"agree": 4, "disagree": 0}, "on_each_pair's_order": {"agree": 6, "disagree": 0}, "mean_difference": -0.0288, "mean_absolute_difference_as_percent_of_the_mean_size": 3.8, "mean_absolute_difference_in_changes_between_members_as_percent_of_their_mean_size": 4.4}}}, {"quantity": "the solution energy in the top layer, against the dopants' and the host's own compounds, in eV for each atom of the first-named dopant", "methods_and_checks": ["Single points, in VASP unless another code is named, on r²SCAN+rVV10 structures that the learned potential PET-MAD searched, at 0 K with static nuclei. One-shot HSE06 is HSE06's energy and levels on r²SCAN+rVV10's orbitals, without self-consistency. Each member is in the lowest form that was found to keep its phase and its dopants' depth, and their sites in those needn't be alike. r²SCAN+rVV10's segregation energies, against 4 estimated from annealed surfaces (Y in ZrO2 and Al2O3, Ca in MgO and Mg in Al2O3): 143% off on average (our mark is 50%), and 3 are too large in size; 4 of 4 have the right sign. This missed our marks. Their trends across dopants, and the solution energies, are unchecked. A search with twice the effort, from another seed, found a lower form, by over 0.05 eV a cell, in 3 of 35 of the dopants' depths that keep their phase. The largest gain was 1.05 eV a cell, or 70% of their mean solution energy."], "members": [{"member": "1 Al for Ga", "note": "Its top is the polarisation's positive face.", "r²SCAN+rVV10": -0.473, "r²SCAN": -0.475, "PBEsol": -0.503, "LDA": -0.506, "one-shot HSE06": -0.478}, {"member": "1 In for Ga", "note": "Its top is the polarisation's positive face.", "r²SCAN+rVV10": -0.849, "r²SCAN": -0.813, "PBEsol": -0.751, "LDA": -0.875, "one-shot HSE06": -0.807}, {"member": "1 Sc for Ga", "note": "Its top is the polarisation's positive face.", "r²SCAN+rVV10": -0.798, "r²SCAN": -0.826, "PBEsol": -0.649, "LDA": -0.671, "one-shot HSE06": -0.922}, {"member": "1 Y for Ga", "note": "Its top is the polarisation's positive face.", "r²SCAN+rVV10": -1.553, "r²SCAN": -1.565, "PBEsol": -1.414, "LDA": -1.49, "one-shot HSE06": -1.659}], "agreement": {"margin": 0.03, "all methods": {"on_each_member's_sign": {"agree": 4, "disagree": 0}, "on_each_pair's_order": {"agree": 5, "disagree": 1}}, "r²SCAN against r²SCAN+rVV10": {"on_each_member's_sign": {"agree": 4, "disagree": 0}, "on_each_pair's_order": {"agree": 5, "disagree": 0, "too_close_to_tell": 1}, "mean_difference": -0.0015, "mean_absolute_difference_as_percent_of_the_mean_size": 2.1, "mean_absolute_difference_in_changes_between_members_as_percent_of_their_mean_size": 6.1}, "PBEsol against r²SCAN+rVV10": {"on_each_member's_sign": {"agree": 4, "disagree": 0}, "on_each_pair's_order": {"agree": 6, "disagree": 0}, "mean_difference": 0.089, "mean_absolute_difference_as_percent_of_the_mean_size": 11.3, "mean_absolute_difference_in_changes_between_members_as_percent_of_their_mean_size": 17.6}, "LDA against r²SCAN+rVV10": {"on_each_member's_sign": {"agree": 4, "disagree": 0}, "on_each_pair's_order": {"agree": 6, "disagree": 0}, "mean_difference": 0.0327, "mean_absolute_difference_as_percent_of_the_mean_size": 6.8, "mean_absolute_difference_in_changes_between_members_as_percent_of_their_mean_size": 17.3}, "one-shot HSE06 against r²SCAN+rVV10": {"on_each_member's_sign": {"agree": 4, "disagree": 0}, "on_each_pair's_order": {"agree": 5, "disagree": 1}, "mean_difference": -0.0483, "mean_absolute_difference_as_percent_of_the_mean_size": 7.5, "mean_absolute_difference_in_changes_between_members_as_percent_of_their_mean_size": 18.2}}}, {"quantity": "the change in the top's vacuum level over the bottom's, with the dopants in the top layer, in eV", "methods_and_checks": ["Single points, in VASP unless another code is named, on r²SCAN+rVV10 structures that the learned potential PET-MAD searched, at 0 K with static nuclei. One-shot HSE06 is HSE06's energy and levels on r²SCAN+rVV10's orbitals, without self-consistency. Each member is in the lowest form that was found to keep its phase and its dopants' depth, and their sites in those needn't be alike. It hasn't been checked against measurements. A search with twice the effort, from another seed, found a lower form, by over 0.05 eV a cell, in 3 of 35 of the dopants' depths that keep their phase. The largest gain was 1.05 eV a cell, or 70% of their mean solution energy. With hydrogen on the faces, the levels depend on which of several nearly tied arrangements is lowest. In 33 of our first 94 watered films with several forms, those within 0.1 eV of each other differed by over 0.5 eV in the vacuum's step, and by up to 1.9 eV, or 30% of an ionisation energy. A doped film often has several nearly tied forms, and which is lowest can change the vacuum's step by 1 eV, or as much as its whole size."], "members": [{"member": "1 Al for Ga", "note": "Its top is the polarisation's positive face.", "r²SCAN+rVV10": -0.06, "r²SCAN": -0.06, "PBEsol": -0.05, "LDA": -0.05}, {"member": "1 In for Ga", "note": "Its top is the polarisation's positive face.", "r²SCAN+rVV10": 0.11, "r²SCAN": 0.11, "PBEsol": 0.1, "LDA": 0.1}, {"member": "1 Sc for Ga", "note": "Its top is the polarisation's positive face.", "r²SCAN+rVV10": 0.18, "r²SCAN": 0.18, "PBEsol": 0.17, "LDA": 0.17}, {"member": "1 Y for Ga", "note": "Its top is the polarisation's positive face.", "r²SCAN+rVV10": -0.01, "r²SCAN": -0.01, "PBEsol": 0.01, "LDA": 0.02}], "agreement": {"margin": 0.05, "all methods": {"on_each_member's_sign": {"agree": 2, "disagree": 0, "too_close_to_tell": 2}, "on_each_pair's_order": {"agree": 5, "disagree": 0, "too_close_to_tell": 1}}, "r²SCAN against r²SCAN+rVV10": {"on_each_member's_sign": {"agree": 3, "disagree": 0, "too_close_to_tell": 1}, "on_each_pair's_order": {"agree": 5, "disagree": 0, "too_close_to_tell": 1}, "mean_difference": 0.0, "mean_absolute_difference_as_percent_of_the_mean_size": 0.0, "mean_absolute_difference_in_changes_between_members_as_percent_of_their_mean_size": 0.0}, "PBEsol against r²SCAN+rVV10": {"on_each_member's_sign": {"agree": 2, "disagree": 0, "too_close_to_tell": 2}, "on_each_pair's_order": {"agree": 5, "disagree": 0, "too_close_to_tell": 1}, "mean_difference": 0.0025, "mean_absolute_difference_as_percent_of_the_mean_size": 13.9, "mean_absolute_difference_in_changes_between_members_as_percent_of_their_mean_size": 13.1}, "LDA against r²SCAN+rVV10": {"on_each_member's_sign": {"agree": 2, "disagree": 0, "too_close_to_tell": 2}, "on_each_pair's_order": {"agree": 5, "disagree": 0, "too_close_to_tell": 1}, "mean_difference": 0.005, "mean_absolute_difference_as_percent_of_the_mean_size": 16.7, "mean_absolute_difference_in_changes_between_members_as_percent_of_their_mean_size": 16.7}}}]}